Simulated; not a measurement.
{"formula": "Bi2MgMnO6", "space_group": "R3", "property": "magnetic ordering temperature, exchange couplings and magnons", "method": {"name": "r²SCAN+U (U = 1.7 eV on Mn) fit to collinear orders' energies, with a classical Monte Carlo", "program": "The DFT code and UppASD 6.0.2", "known_error": "On oxides and fluorides with a U it was mostly too low, and came within a quarter of the measured ordering temperature for 7 of 9 in our first test but only 1 of 11 in a second, where it gave 0.1 to 2 times the measured one, and it was far too high for a ferromagnetic iodide."}, "notes": ["These values belong to the calculated collinear order, which may well not be the real one, and another order would have others.", "The couplings are from the energies of collinear orders, with the relaxed crystal held. 12 runs were made, in cells of up to 40 atoms. The k-meshes have 16 to 36 points.", "The Curie–Weiss temperature is much rougher than an ordering temperature, and can have the wrong sign where couplings compete.", "A coupling's neighbours are the number of such pairs that an atom of its first site has, on average.", "With the same couplings, quantum spins S would have mean-field and Curie–Weiss temperatures (S + 1)/S times as large as these classical ones.", "With a U the couplings and magnons may still be too strong. Classical spins order too low, which can hide that in the temperature.", "The values leave out spin–orbit coupling.", "The remaining notes are on the crystal's structure and ground state.", "In our tests on oxides, the gap in r²SCAN with a U missed measured ones by 0.5 eV on average, and was about as often too wide as too narrow.", "r²SCAN+U can choose the wrong magnetic order, or give one to a crystal that really has none."], "caution": "Some of these results are doubtful; see the notes after them.", "values": {"neel_temperature_K": null, "mean_field_temperature_K": null, "curie_weiss_temperature_K": -13, "model_keeps_the_order": null, "magnon_bandwidth_meV": null, "mean_spins_with_what_they_induce_μB": {"Mn": 3.0}, "chief_couplings": [{"pair": "Mn–Mn", "distance_Å": 5.51, "neighbours": 6, "spins": "67% opposed", "J_meV": -0.4}, {"pair": "Mn–Mn", "distance_Å": 5.55, "neighbours": 6, "spins": "67% opposed", "J_meV": -0.15}]}, "structure": {"cell": {"a": 5.511, "c": 13.634}, "sites": [["Bi", "3a", 0, 0, 0], ["Bi", "3a", 0, 0, 0.4987], ["Mg", "3a", 0, 0, 0.225], ["Mn", "3a", 0, 0, 0.7172], ["O", "9b", 0.1075, 0.773, 0.789], ["O", "9b", 0.1162, 0.3635, 0.2947]], "relaxed_in": "r²SCAN+U (U = 1.7 eV on Mn)", "starting_structure": "a calculated one, made by putting other elements into a structure from the Materials Project or the Crystallography Open Database and relaxing it with the learned potential PET-OMat"}, "ground_state": {"method": "r²SCAN+U", "program": "dft", "energy_above_hull_meV_per_atom": 11, "magnetic_order": "antiferromagnetic"}, "notes_on_the_results": {"notes": ["They are fitted to E = −Σ J e·e over pairs of unit vectors, so a positive J favours parallel spins. There are 3 couplings, out to 7.8 Å, which take in those of longer bonds. Of the couplings, 1 is too small to tell from none, and taken as none. The fit misses the energies by 0.04 meV per spin, where those energies span 2.2 meV per spin. So large a misfit could hide weak couplings that matter, so the results are rough.", "All of one atom's couplings add up to: Mn +1.10 meV. In such a sum each counts as positive where it favours this order. In the model, parallel spins lie 2.2 meV per spin above this order, with the structure held.", "Cooled in UppASD, the model ends in a spiral or canted state, 0.08 meV per spin below this order. That gain is 12.1% of the cooled state's energy. In that state the Mn–Mn pairs at 5.51 Å that are parallel in this order have a mean cosine of 0.00, and the Mn–Mn pairs at 5.51 Å that are opposed in this order have a mean cosine of −0.71. The gain is under twice what the fit misses its own energies by, so it doesn't show which state is really lower.", "In a classical Monte Carlo (UppASD) the cooled state orders at 1.6 K, against 4.8 K in mean field. Since that state isn't the collinear order that was calculated, neither of its temperatures is given as a value. In one direction the order has next to no stiffness, so the Monte Carlo's figure depends much on the shape of the sample that was simulated, and isn't given as a value."]}, "run_times": {"this_property": ["r²SCAN+U single point, 10 runs (spin-polarised): from 11 s (20 atoms, 36 k-points) to 32 s (40 atoms, 3×3×3 k-mesh) on 16 vCPUs (AMD EPYC), summing to 3.3 min.", "r²SCAN+U single point, 2 runs (20 atoms, 32 k-points, spin-polarised): 18 to 19 s each on 4 vCPUs (AMD EPYC).", "UppASD, classical Heisenberg Monte Carlo temperature scan with the model's ground state (2 spins and 12 couplings per cell, supercells of some thousands of spins): 30 s on 16 vCPUs (AMD EPYC).", "Together these used 64 vCPU-minutes."]}}